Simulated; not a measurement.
{"formula": "Sc2Zr5O13", "space_group": "R3", "property": "lattice thermal conductivity", "of": {"temperature_K": 300}, "method": {"name": "the phonons' Boltzmann equation with three-phonon, four-phonon and isotope scattering, and wave-like tunnelling between branches, on forces from r²SCAN", "program": "The DFT code, phono3py 4.13 and FourPhonon 1.3, with our own scripts for the force constants", "known_error": "In our test of r²SCAN near 300 K on 7 crystals with such strongly damped phonons, it was typically a factor of 1.4 from the measured value, and mostly too low."}, "notes": ["The crystal is taken as perfectly ordered, and any mixing of its elements on one kind of site, as in a solid solution, would usually lower the conductivity, and greatly if their masses differ widely.", "The conductivity is a mean over directions, for the perfect lattice as it is at 0 K, whether or not that survives to this temperature.", "The force constants were fitted to the forces in 92 randomly displaced supercells, with Born charges found by perturbation theory with r²SCAN.", "The strongest bonds set the cubic forces' share, which says little of a loosely held atom.", "The carriers' medians are weighted by the heat that each mode carries, and that of the free path needn't be the product of the other two. These medians follow whichever modes still carry the heat, so more scattering can raise them.", "Branches are counted from the lowest at each wavevector.", "The phonons' mesh has 225 wavevectors, and a listed mode's share of the heat is that of all its equivalent wavevectors together. The modes nearest Γ also stand for the longer waves that the mesh misses, so their shares, and those of the lowest frequencies, depend on the mesh.", "Tunnelling between branches is in the conductivity, and is left out of the shares of the heat and of the medians.", "An element's sites are numbered in the order in which the structure lists them.", "Wavevectors q are in the reciprocal axes of the conventional cell.", "The remaining notes are on the crystal's structure and ground state.", "The gap in r²SCAN is typically 20 to 30% too narrow, by our tests."], "caution": "Some of these results are doubtful; see the notes after them.", "values": {"conductivity_W_per_m_K": 2.0, "conductivity_by_axis_W_per_m_K": {"a": 1.9, "b": 1.9, "c": 2.2}, "isotopically_pure_conductivity_W_per_m_K": 2.0, "conductivity_in_100_nm_grains_W_per_m_K": 1.7, "conductivity_by_axis_within_one_100_nm_grain_W_per_m_K": {"a": 1.7, "b": 1.7, "c": 1.8}, "frequency_below_which_heat_is_carried_in_100_nm_grains_cm-1": {"50%": 55, "90%": 324}, "percent_of_heat_by_the_lowest_three_branches_in_100_nm_grains": 66, "lattice_thermal_diffusivity_mm2_per_s": 0.72, "isochoric_heat_capacity_MJ_per_m3_K": 2.74, "heat_carriers": {"median_free_path_nm": 36, "median_speed_km_per_s": 4.1, "median_lifetime_ps": 8.3, "percent_of_heat_capacity_that_carries_half_the_heat": 0.11}, "frequency_below_which_heat_is_carried_cm-1": {"50%": 40, "90%": 261}, "percent_of_heat_by_frequency_cm-1": {"0 to 50": 61, "50 to 100": 16, "100 to 150": 5, "150 to 200": 4, "200 to 250": 3, "250 to 300": 3, "300 to 350": 2, "350 to 400": 2, "over 400": 4}, "percent_of_heat_by_branch": {"1": 24, "2": 48, "3": 3, "4": 1, "5": 1, "6": 1, "7 to 120": 21}, "modes_that_carry_the_most_heat": [{"branch": 2, "at": "q = (1/5, 0, 0)", "equivalent_wavevectors": 6, "frequency_cm-1": 39, "speed_km_per_s": 4.9, "lifetime_ps": 9.2, "percent_of_heat": 12.5}, {"branch": 2, "at": "q = (0, 0, 1/3)", "equivalent_wavevectors": 2, "frequency_cm-1": 31, "speed_km_per_s": 4.5, "lifetime_ps": 36, "percent_of_heat": 11.3}, {"branch": 1, "at": "q = (1/5, 0, 0)", "equivalent_wavevectors": 6, "frequency_cm-1": 32, "speed_km_per_s": 4.2, "lifetime_ps": 9.2, "percent_of_heat": 9.4}, {"branch": 2, "at": "q = (0, 1/5, 1/3)", "equivalent_wavevectors": 6, "frequency_cm-1": 49, "speed_km_per_s": 4.7, "lifetime_ps": 9.0, "percent_of_heat": 9.0}, {"branch": 1, "at": "q = (0, 0, 1/3)", "equivalent_wavevectors": 2, "frequency_cm-1": 28, "speed_km_per_s": 4.4, "lifetime_ps": 27, "percent_of_heat": 8.1}, {"branch": 2, "at": "q = (1/5, 0, 1/3)", "equivalent_wavevectors": 6, "frequency_cm-1": 40, "speed_km_per_s": 3.9, "lifetime_ps": 9.2, "percent_of_heat": 6.3}, {"branch": 1, "at": "q = (0, 1/5, 1/3)", "equivalent_wavevectors": 6, "frequency_cm-1": 40, "speed_km_per_s": 4.0, "lifetime_ps": 3.4, "percent_of_heat": 2.5}, {"branch": 2, "at": "q = (2/5, −1/5, 1/3)", "equivalent_wavevectors": 6, "frequency_cm-1": 68, "speed_km_per_s": 3.5, "lifetime_ps": 3.7, "percent_of_heat": 1.7}], "heat_capacity_weighted_anharmonic_linewidth_percent_of_frequency": 6.2, "cubic_forces_at_classical_thermal_displacements_percent_of_harmonic": 12, "four_phonon_percent_of_heat_carrying_phonons_scattering": 8, "tunnelling_percent_of_conductivity": 59}, "structure": {"cell": {"a": 9.57, "c": 17.37}, "sites": [["Sc", "3a", 0, 0, 0], ["Sc", "9b", 0.0394, 0.2648, 0.6652], ["Zr", "3a", 0, 0, 0.4978], ["Zr", "9b", 0.0356, 0.2266, 0.1703], ["Zr", "9b", 0.1041, 0.705, 0.9905], ["Zr", "9b", 0.1473, 0.7061, 0.4848], ["O", "3a", 0, 0, 0.1358], ["O", "3a", 0, 0, 0.8488], ["O", "9b", 0.0168, 0.8189, 0.4358], ["O", "9b", 0.0245, 0.1953, 0.2945], ["O", "9b", 0.0386, 0.2509, 0.791], ["O", "9b", 0.0728, 0.2387, 0.045], ["O", "9b", 0.1173, 0.7013, 0.8643], ["O", "9b", 0.1468, 0.4659, 0.2189], ["O", "9b", 0.1572, 0.6925, 0.3604], ["O", "9b", 0.1671, 0.7324, 0.6123]], "relaxed_in": "r²SCAN", "starting_structure": "a calculated one from the Materials Project"}, "ground_state": {"method": "r²SCAN", "program": "dft", "energy_above_hull_meV_per_atom": 38, "magnetic_order": "none"}, "notes_on_the_results": {"notes": ["The conductivity would be 9% higher without four-phonon scattering, and unchanged in the relaxation-time approximation.", "Our own correction for the longest sound waves, which phono3py's mesh samples poorly, gives 9% of the conductivity.", "The grains' walls are taken to scatter every phonon. The conductivity in grains includes 1.2 W/(m K) of tunnelling, which was calculated again with the walls' scattering added to the modes' widths. The values by axis within one grain include tunnelling.", "Tunnelling isn't calculated again for the mean values without four-phonon scattering and with one isotope of each element, but is held at 1.2 W/(m K).", "By the fitted force constants, the lowest optical mode at Γ is 75 cm⁻¹, with 50% of its kinetic energy on Sc (49% on Sc1), 27% on O and 23% on Zr; and the lowest mode of the waves that double the cell, at q = (0, 0, 3/2), is 46 cm⁻¹, with 51% of its kinetic energy on Sc (51% on Sc1), 37% on O and 12% on Zr. A mode can be low because its atoms are heavy, so these shares needn't show which atom is held most loosely. But a separate calculation by frozen waves gave 35 cm⁻¹ for the lowest mode of the waves that double the cell. So at least one of the two calculations is off there, and the conductivity may be too.", "At 300 K its phonons are strongly damped. Heat then also shifts their frequencies, which is left out, and can change the value by a third or more.", "A separate calculation of its harmonic spectrum, by frozen waves, found no imaginary mode at its own wavevectors."]}, "run_times": {"this_property": ["Drawing of randomly displaced supercells: 11 s on 4 vCPUs (Intel Xeon).", "r²SCAN single point, 96 runs: from 23 s (160 atoms, 1 k-point) to 8.5 min (200 atoms, 2 k-points) on 4 vCPUs, summing to 2.6 h.", "r²SCAN DFPT permittivity and Born charges with their ground state (40 atoms, 3×3×3 k-mesh, further k-points of its own for the field's response): 17 s on 16 vCPUs (AMD EPYC).", "phono3py and FourPhonon, phonon Boltzmann transport with three-phonon scattering and randomly sampled four-phonon processes, after a fit of force constants to given forces (40 atoms, 225 three-phonon q-points): 28 min on 16 vCPUs (Intel Xeon).", "Together these used 18 vCPU-hours."]}}